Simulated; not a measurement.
{"formula": "NaCu2HfCl8", "space_group": "P-1", "property": "orbital make-up of the electronic states", "method": {"name": "r²SCAN+U+rVV10 (U = 3 eV on Cu), with Löwdin's projections of the states", "program": "our DFT code", "known_error": "In our tests on eleven compounds of Cr to Ni, VASP's U, which acts on other orbitals than our DFT code's, gave the d states 1 to 9 points more of the valence edge, in one made the lowest empty state another band's, and moved the d states' centre up by up to 0.4 eV and the anion's p down by up to 0.6 in the five where those were compared, while another choice of orbitals often changes a share by 10 to 60% of itself."}, "notes": ["Our DFT code projects the states on free atoms' orbitals, made orthogonal by Löwdin's method, and our own script averages over energy, so counts and shares are approximate.", "A shell's centre is the mean energy of the middle 80% of its filled states, over all its element's atoms, and its marks are the means around their 10% and 90% points. Its count includes its share of the bonds, so a formally empty shell has one too.", "Energies are from the valence-band top, and states are counted down to −12 eV, or −17 for Hf 5d and Cl 3p. A shell may have gaps between its marks, so its centre is a mean and needn't be a level. Weight in a distant band can pull a mark far out, and the centre too.", "The U lowers the filled states of the shell that it acts on and raises the empty ones, so these figures depend on its size.", "The shares of the highest filled and the lowest empty state are means over any states that are degenerate with them. Those within 0.3 eV can differ, since a flatter band nearby can outweigh that state.", "The rest of the states lies in shells that aren't named, such as most elements' outer s, or in no orbital, as between the atoms. Most metals' empty p shells aren't projected on, so their neighbours' counts and shares take in part of that weight.", "These states are calculated without spin–orbit coupling, which would split Hf 5d.", "The remaining notes are on the crystal's structure and ground state.", "In our tests on five chlorides and bromides, the gap in r²SCAN with a U was up to 1.5 eV too narrow.", "r²SCAN+U+rVV10 can choose the wrong magnetic order, or give one to a crystal that really has none."], "caution": "The crystal's structure or ground state is in some doubt; see the notes after the results.", "values": {"filled_shells": {"Cu 3d": {"electrons_per_atom": 9.6, "centre_eV": -2.7, "lower_mark_eV": -4.4, "upper_mark_eV": -1.2}, "Hf 5d": {"electrons_per_atom": 2.4, "centre_eV": null, "lower_mark_eV": null, "upper_mark_eV": -2.5}, "Cl 3p": {"electrons_per_atom": 5.5, "centre_eV": -3.01, "lower_mark_eV": -4.6, "upper_mark_eV": -1.4}}, "shares_within_0.3_eV_of_the_valence_band_top_percent": {"Cu 3d": 62, "Cl 3p": 34, "Hf 5d": 1, "the rest": 3}, "shares_within_0.3_eV_of_the_conduction_band_bottom_percent": {"Cu 3d": 59, "Cl 3p": 37, "Hf 5d": 1, "the rest": 3}, "shares_of_the_highest_filled_state_percent": {"Cu 3d": 60, "Cl 3p": 37, "Hf 5d": 1, "the rest": 2}, "shares_of_the_lowest_empty_state_percent": {"Cu 3d": 59, "Cl 3p": 37, "the rest": 3}}, "structure": {"cell": {"a": 6.317, "b": 6.555, "c": 7.524, "alpha": 84.95, "beta": 92.46, "gamma": 66.67}, "sites": [["Na", "1a", 0, 0, 0], ["Cu", "2i", 0.0708, 0.4777, 0.1998], ["Hf", "1b", 0, 0, 0.5], ["Cl", "2i", 0.2223, 0.2364, 0.4578], ["Cl", "2i", 0.2355, 0.2738, 0.9721], ["Cl", "2i", 0.2462, 0.7398, 0.2998], ["Cl", "2i", 0.2677, 0.7785, 0.7515]], "relaxed_in": "r²SCAN+U+rVV10 (U = 3 eV on Cu)", "starting_structure": "a calculated one from the Alexandria database"}, "ground_state": {"method": "r²SCAN+U+rVV10", "program": "our DFT code", "energy_above_hull_meV_per_atom": 34, "magnetic_order": "antiferromagnetic", "kind_of_order_is_decided_in_this_method": false}, "notes_on_the_results": {"notes": ["Part of Hf 5d lies far down, among the s bands, which pull its lower mark down to −15.1 eV, and can pull its centre too, which comes out at −5.06 eV, so neither is given as a value.", "The remaining notes are on the crystal's structure and ground state.", "The crystal's relaxation moved far from the starting structure.", "The magnetic order is undecided, since the lowest states are too close to rank with confidence.", "The gap depends on the order: in r²SCAN+U+rVV10 and on the same k-points, another state, with a net moment of 1.0 μB per formula unit, has a gap that is 0.12 eV narrower.", "The electrons with a U may settle in several states, and this is the lowest that a search found in this cell."]}, "run_times": {"this_property": ["Our DFT code, r²SCAN+U+rVV10 single point with density of states (24 atoms, 60 k-points, 360-point k-mesh for the density of states, spin-polarised): 3.7 min on 16 vCPUs (Intel Xeon)."]}}